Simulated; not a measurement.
{"formula": "KNaCe2Br8", "space_group": "P2/m", "property": "orbital make-up of the electronic states", "method": {"name": "r²SCAN+U (U = 1 eV on Ce), with Löwdin's projections of the states", "program": "dft", "known_error": "We haven't tested it with a U on an f shell, and without a U another choice of orbitals often changes a share by 10 to 60% of itself, and typically moves a centre by 0.1 eV, or by 0.3 for an early metal's d and 0.7 for a metal's p."}, "notes": ["The DFT code projects the states on free atoms' orbitals, made orthogonal by Löwdin's method, and our own script averages over energy, so counts and shares are approximate.", "A shell's centre is the mean energy of the middle 80% of its filled states, over all its element's atoms, and its marks are the means around their 10% and 90% points. Its count includes its share of the bonds, so a formally empty shell has one too.", "Energies are from the valence-band top, and states are counted down to −12 eV, or −17 for K 3p, Ce 5d and Br 4p. A shell may have gaps between its marks, so its centre is a mean and needn't be a level. Weight in a distant band can pull a mark far out, and the centre too.", "The U lowers the filled states of the shell that it acts on and raises the empty ones, so these figures depend on its size.", "The shares of the highest filled and the lowest empty state are means over any states that are degenerate with them. Those within 0.3 eV can differ, since a flatter band nearby can outweigh that state.", "The rest of the states lies in shells that aren't named, such as most elements' outer s, or in no orbital, as between the atoms. Most metals' empty p shells aren't projected on, so their neighbours' counts and shares take in part of that weight.", "The d shell of Ce is wide enough to take in part of the neighbours' states, so its weight in the filled states can be too high.", "These states are calculated without spin–orbit coupling, which would split Br 4p and Ce 4f.", "The remaining notes are on the crystal's structure and ground state.", "In our tests on UO₂, CeO₂ and CeF₃, the gap in r²SCAN+U was about 1 to 3 eV too narrow (against the measured gaps in Chen and Kaltsoyannis, J. Phys. Chem. C 126, 11426, 2022; Lukens et al., Chemical Science, 2023; and Itoh et al., Journal of Luminescence, 2009).", "r²SCAN+U can choose the wrong magnetic order, or give one to a crystal that really has none."], "caution": "The crystal's structure or ground state is in some doubt; see the notes after the results.", "values": {"filled_shells": {"K 3p": {"electrons_per_atom": 6.0, "centre_eV": -12.6, "lower_mark_eV": -12.8, "upper_mark_eV": -12.5}, "Ce 5d": {"electrons_per_atom": 1.5, "centre_eV": null, "lower_mark_eV": null, "upper_mark_eV": -1.9}, "Ce 4f": {"electrons_per_atom": 1.2, "centre_eV": -0.14, "lower_mark_eV": -1.7, "upper_mark_eV": 0.0}, "Br 4p": {"electrons_per_atom": 5.5, "centre_eV": -2.09, "lower_mark_eV": -3.1, "upper_mark_eV": -1.3}}, "shares_within_0.3_eV_of_the_valence_band_top_percent": {"Ce 4f": 100}, "shares_within_0.3_eV_of_the_conduction_band_bottom_percent": {"Ce 4f": 96, "Br 4p": 3, "Ce 5d": 1, "the rest": 1}, "shares_of_the_highest_filled_state_percent": {"Ce 4f": 100}, "shares_of_the_lowest_empty_state_percent": {"Ce 4f": 95, "Ce 5d": 3, "Br 4p": 1, "the rest": 1}}, "structure": {"cell": {"a": 6.881, "b": 9.062, "c": 7.198, "beta": 93.05}, "sites": [["K", "1a", 0, 0, 0], ["Na", "1b", 0, 0.5, 0], ["Ce", "2l", 0.5, 0.2547, 0.5], ["Br", "2m", 0.274, 0, 0.6385], ["Br", "2n", 0.2691, 0.5, 0.6518], ["Br", "4o", 0.2508, 0.2689, 0.1695]], "relaxed_in": "r²SCAN+U (U = 1 eV on Ce)", "starting_structure": "a calculated one from the Alexandria database"}, "ground_state": {"method": "r²SCAN+U", "program": "dft", "energy_above_hull_meV_per_atom": 52, "magnetic_order": "antiferromagnetic", "kind_of_order_is_decided_in_this_method": false}, "notes_on_the_results": {"notes": ["Part of Ce 5d lies far down, among the s bands, which pull its lower mark down to −13.3 eV, and can pull its centre too, which comes out at −3.66 eV, so neither is given as a value.", "The highest energy at which K 3p holds most of the states is −12.53 eV, and the next band begins 9.00 eV above that.", "The remaining notes are on the crystal's structure and ground state.", "The magnetic order is undecided, since the lowest states are too close to rank with confidence.", "The gap depends on the order: in r²SCAN+U and on the same k-points, another state, with a net moment of 2.0 μB per formula unit, has a gap that is 0.06 eV narrower.", "The electrons with a U may settle in several states, and this is the lowest that a search found in this cell."]}, "run_times": {"this_property": ["r²SCAN+U single point with density of states (12 atoms, 48 k-points, 384-point k-mesh for the density of states, spin-polarised): 2.4 min on 16 vCPUs (Intel Xeon)."]}}